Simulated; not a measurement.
{"formula": "C12H11ClO4S", "space_group": "P-1", "property": "band gap", "method": {"name": "HSE06, without phonons or spin–orbit coupling, but for the values that name the coupling", "program": "dft", "known_error": "In our tests on crystals of molecules or rare-gas atoms, HSE06's gap was 2 to 4.6 eV narrower than our G₀W₀'s and 3.8 narrower than one measured band gap, though 0.3 above one edge of absorption."}, "notes": ["Coordinates of k are in the reciprocal axes of the conventional cell."], "caution": "The crystal's structure or ground state is in some doubt; see the notes after the results.", "structure": {"cell": {"a": 7.778, "b": 8.409, "c": 10.131, "alpha": 79.4, "beta": 78.88, "gamma": 67.45}, "sites": [["C", "2i", -0.01, 0.279, 0.0567], ["C", "2i", 0.0034, 0.8768, 0.2634], ["C", "2i", 0.0143, 0.71, 0.4891], ["C", "2i", 0.0551, 0.2338, 0.6355], ["C", "2i", 0.1365, 0.9345, 0.2917], ["C", "2i", 0.1487, 0.7662, 0.5168], ["C", "2i", 0.2046, 0.8791, 0.4169], ["C", "2i", 0.2323, 0.0473, 0.2198], ["C", "2i", 0.3464, 0.0541, 0.3033], ["C", "2i", 0.4017, 0.3345, 0.2311], ["C", "2i", 0.4882, 0.5795, 0.1521], ["C", "2i", 0.4797, 0.1448, 0.286], ["H", "2i", 0.0328, 0.63, 0.8719], ["H", "2i", 0.0318, 0.6527, 0.0448], ["H", "2i", 0.0385, 0.3749, 0.4351], ["H", "2i", 0.0535, 0.0833, 0.8318], ["H", "2i", 0.1006, 0.7968, 0.9118], ["H", "2i", 0.2039, 0.725, 0.6129], ["H", "2i", 0.4267, 0.6571, 0.2361], ["H", "2i", 0.387, 0.6164, 0.081], ["H", "2i", 0.3968, 0.9171, 0.7856], ["H", "2i", 0.3821, 0.4033, 0.8976], ["H", "2i", 0.4711, 0.8671, 0.6175], ["O", "2i", 0.2517, 0.9896, 0.9737], ["O", "2i", 0.2409, 0.4186, 0.2123], ["O", "2i", 0.3307, 0.9538, 0.4242], ["O", "2i", 0.46, 0.602, 0.796], ["S", "2i", 0.2329, 0.1355, 0.0485], ["Cl", "2i", 0.226, 0.3049, 0.6655]], "relaxed_in": "r²SCAN+rVV10", "starting_structure": "a measured one from the Crystallography Open Database"}, "values": {"band_gap_eV": 4.31, "gap_type": "indirect", "valence_top_at": "zone-boundary point k = (0.5, 0.5, 0)", "conduction_bottom_at": "zone-boundary point k = (0, 0.5, 0.5)", "least_direct_gap_eV": 4.41, "least_direct_gap_at": "zone-boundary point k = (0, 0.5, 0.5)", "band_gap_with_spin_orbit_eV": 4.31}, "ground_state": {"method": "r²SCAN+rVV10", "program": "dft", "energy_above_hull_meV_per_atom": 266, "band_gap_eV": 3.41, "magnetic_order": "none"}, "notes_on_the_results": {"notes": ["Spin–orbit coupling doesn't change the gap in r²SCAN on this structure, and so is taken not to change HSE06's.", "The remaining notes are on the crystal's structure and ground state.", "The crystal's relaxation moved far from the starting structure.", "Its volume ends 9% smaller than in the measured structure from which it began. The calculation leaves out thermal and zero-point expansion."]}, "run_times": {"this_property": ["HSE06 single point with band energies (58 atoms, 12 k-points, bands at 7 k-points): 52 s on 16 vCPUs (Intel Xeon).", "r²SCAN single point, 2 runs (58 atoms): 12 s (18 k-points) and 30 s (80 k-points) on 16 vCPUs (Intel Xeon).", "r²SCAN single point with band energies, 3 runs (58 atoms, 18 k-points): from 33 s (bands at 61 k-points) to 42 s (bands at 60 k-points) on 16 vCPUs (Intel Xeon), summing to 1.9 min.", "r²SCAN+SOC single point with band energies (58 atoms, 18 k-points, with a search for the band edges over many further k-points): 58 s on 16 vCPUs (Intel Xeon).", "Together these used 71 vCPU-minutes.", "Of these, the runs added for a study of the band edges with spin–orbit coupling (methods run: r²SCAN, r²SCAN+SOC) used 57 vCPU-minutes.", "A calculation may also rest on runs that weren't added for it."]}}